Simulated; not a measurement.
{"formula": "Ca2LaSn", "space_group": "P4/mmm", "property": "plasma frequency and Fermi velocity", "method": {"name": "r²SCAN", "program": "The DFT code and BoltzTraP2 26.3.1", "known_error": "In our tests on 28 metals, its plasma frequencies missed the measured ones by 13% in the median and were mostly too high, most of all in the magnets Fe and FeSn, at 1.7 and 2.6 times the measured."}, "notes": ["BoltzTraP2 interpolated the bands from 84 irreducible k-points. The sums over the Fermi surface are at 300 K, without spin–orbit coupling. The plasma frequency is Drude's, unscreened. All electrons are taken to have one mean free path λ, which isn't calculated. Correlations that make electrons heavier are left out.", "These are the figures of the magnetic order that is given, and can change much with that order."], "caution": "The crystal's structure or ground state is in some doubt; see the notes after the results.", "structure": {"cell": {"a": 4.982, "c": 5.23}, "sites": [["Ca", "2e", 0, 0.5, 0.5], ["La", "1a", 0, 0, 0], ["Sn", "1c", 0.5, 0.5, 0]], "relaxed_in": "r²SCAN", "starting_structure": "a calculated one from the Alexandria database"}, "values": {"plasma_frequency_eV": 2.77, "rms_fermi_velocity_1e5_m_per_s": 4.25, "resistivity_times_mean_free_path_1e-16_ohm_m2": 27.8, "lowest_plasma_frequency_eV": 2.31, "highest_plasma_frequency_eV": 2.97, "resistivity_times_mean_free_path_along_best_axis_1e-16_ohm_m2": 24.3, "resistivity_times_mean_free_path_along_worst_axis_1e-16_ohm_m2": 39.3}, "ground_state": {"method": "r²SCAN", "program": "dft", "energy_above_hull_meV_per_atom": 94, "magnetic_order": "antiferromagnetic"}, "notes_on_the_results": {"notes": ["The plasma frequency is 2.97 eV in the ab plane and 2.31 along c, with a root mean square of 2.77. On their own k-mesh, these sums have 0.53 states per eV and atom at the Fermi level.", "The resistivity times λ is 24.3 × 10⁻¹⁶ Ω m² in the ab plane and 39.3 along c, with a harmonic mean of 27.8.", "The remaining notes are on the crystal's structure and ground state.", "Only some starts reach its moments, and DFT often gives such a metal moments that the real one lacks, so this one's may not be real."]}, "run_times": {"this_property": ["r²SCAN single point with band energies, 3 runs (8 atoms, 800 k-points, spin-polarised): from 22 s (bands at 40 k-points) to 49 s (bands at 84 k-points) on 16 vCPUs, summing to 1.9 min.", "BoltzTraP2, band interpolation and Boltzmann transport, 2 runs (8 atoms): 4 s (14 bands, 40 irreducible k-points) and 4 s (16 bands, 84 irreducible k-points) on 4 vCPUs (AMD EPYC).", "Together these used 31 vCPU-minutes."]}}